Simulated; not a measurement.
{"title": "Diffusion of Zn through Ti₅Si₃, by Ti vacancies", "series": ["Guests in Ti₅Si₃, on the Ti site", "Zn in silicides, on a metal's site"], "method": "Plane-wave PAW DFT in our DFT code, in a neutral periodic cell of the ideal crystal, of fixed size, at 0 K, with no zero-point energy or spin–orbit coupling. The learned potential PET-OMat-S 1.0 proposed starting structures, and gives none of the values. r²SCAN relaxed them with quicker settings: a 2×2×2 k-mesh, a smearing of 0.2 eV, coarser grids, larger cores for a host's late metals, and plane waves that fade out around 390 eV. r²SCAN's energies are single points at those structures, on a 5×5×5 mesh (interpolated from a coarser one) with that cutoff at 390 eV and a search for lower electronic and magnetic states, and are extrapolated from a smearing of 0.1 eV to none. PBEsol, RPBE and optB86b-vdW gave single points on the coarse mesh, with spin only where r²SCAN has moments and with those structures stretched to each one's own lattice, and take r²SCAN's correction for the mesh.", "search": "The potential found 24 forms and tried 90 paths between them. r²SCAN then made 15 relaxations, screened the saddles that could matter by single points, and made 7 climbing-image elastic bands, from bent starts. No saddle's vibrations were calculated. The search allows one vacancy, within 5.7 Å of the guest, and at most one host atom on a wrong site, so it leaves out clusters of vacancies. This is diffusion through the perfect lattice, while in a real film grain boundaries are often much faster.", "definitions": "The migration barrier is the highest saddle of the lowest path found on which the guest can travel without end, over the defect's lowest form. The pair has to travel as a whole, so the vacancy must also get round the guest, or leave it and come back. A binding energy is positive where the two attract. The activation energies are the highest saddle over the lone guest on its site, with and without the cost of making the vacancy, and hold at low temperature while few guests are paired. But where a vacancy costs less than the binding energy, most guests on these sites are paired in equilibrium, so the one with equilibrium vacancies counts from the pair, and equals the migration barrier. Clusters aren't allowed for. A guest that prefers another sort of site has to pay that difference too. A removed host atom goes to a reservoir at either of two limits. Each is where the host meets that pure element (hexagonal close-packed Ti; diamond-cubic Si) or, if that comes first, where the other element's vacancies cost nothing. Each method has its own limits, which are named as in r²SCAN. These are outer bounds, which ignore antisites, the host's other compounds and any that the guest would form. A relaxation volume is by how much the defect would swell the crystal at a fixed shape (which the bulk modulus also assumes), and directions are on the conventional cell's three axes.", "known_errors": "Against measurements, the main method's activation energies with equilibrium vacancies, taken at a pure element's chemical potential or midway between the two and not at these records' narrower limits, were 51% off on average (2.25 eV, and at worst 101% too high, for Mo in MoSi₂) for 10 cases in TiC, ZrC, NbC, NiAl, MoSi₂, TiSi₂, CoSi₂ and TiN, and 9 were too high. That misses our mark for the values. The other functionals erred alike. The cell's size and the search's limits explain a part. The rest, which wasn't tested, is probably that real samples are off stoichiometry, and diffuse by clusters of defects or along boundaries. So diffusion in a real film may be many decades faster. The barrier wasn't checked apart from the other terms. In tests, a final mesh 1.6 times as dense moved 9 barriers by 0.01 eV on average (0.4% of their size, and 0.03 eV at most), and 21 vacancies' formation energies by 0.03 eV on average (1.4% of their size, and 0.13 eV at most). Cells of twice the size moved 14 barriers by 0.09 eV on average (3.0% of their size, and 0.39 eV at most), and 12 vacancies' formation energies by 0.07 eV on average (2.3% of their size, and 0.29 eV at most). VASP in our DFT code's place moved 7 barriers by 0.01 eV on average (0.3% of their size, and 0.02 eV at most), and 4 vacancies' formation energies by 0.01 eV on average (0.3% of their size, and 0.02 eV at most). The search can miss a lower path or form. Of 53 routes that a test searched again, twice as hard and with other potentials, 4 ended with a saddle or a resting form over 0.1 eV lower, and 2 with one that much higher, by up to 23% of the barrier. Binding energies are less sure in proportion. The denser mesh moved 7 of them by 0.03 eV on average (9% of their size, and 0.06 eV at most), and the larger cells moved 10 by 0.04 eV (10%, and 0.14 eV at most).", "host": {"name": "Ti₅Si₃", "structure": "Mn₅Si₃ type", "space_group": "P6_3/mcm (193)", "r²SCAN lattice constants, Å": [7.444, 7.444, 5.113], "r²SCAN bulk modulus, GPa": 148, "supercell": "144 sites, at least 12.89 Å from their images", "formation energy, eV per atom": {"r²SCAN": -0.81, "PBEsol": -0.84, "RPBE": -0.75, "optB86b-vdW": -0.78}, "r²SCAN chemical potentials, in eV from the pure elements'": {"Ti-rich": {"Ti": 0.0, "Si": -2.17}, "Si-rich": {"Ti": -1.3, "Si": 0.0}}}, "values": {"migration barrier, eV": {"r²SCAN": 2.58, "PBEsol": 2.57, "RPBE": 2.37, "optB86b-vdW": 2.52}, "vacancy's formation energy, eV": {"against pure Ti": {"r²SCAN": 2.87, "PBEsol": 3.0, "RPBE": 2.67, "optB86b-vdW": 2.82}, "Ti-rich": {"r²SCAN": 2.87, "PBEsol": 3.0, "RPBE": 2.67, "optB86b-vdW": 2.82}, "Si-rich": {"r²SCAN": 1.56, "PBEsol": 1.66, "RPBE": 1.47, "optB86b-vdW": 1.58}}, "activation energy with equilibrium vacancies, eV": {"Ti-rich": {"r²SCAN": 5.22, "PBEsol": 5.31, "RPBE": 4.76, "optB86b-vdW": 5.03}, "Si-rich": {"r²SCAN": 3.92, "PBEsol": 3.97, "RPBE": 3.56, "optB86b-vdW": 3.79}}, "binding energy of the lowest pair, eV": {"r²SCAN": 0.22, "PBEsol": 0.26, "RPBE": 0.29, "optB86b-vdW": 0.31}, "activation energy at a fixed concentration of vacancies, eV": {"r²SCAN": 2.35, "PBEsol": 2.31, "RPBE": 2.09, "optB86b-vdW": 2.21}, "directions": "That barrier is for travel along [0 0 1] or any equivalent. A vacancy that goes further than 5.7 Å from the guest wasn't tried, and might open more directions at that barrier.", "migration barrier in all three dimensions (an upper bound), eV": {"r²SCAN": 2.87, "PBEsol": 2.81, "RPBE": 2.68, "optB86b-vdW": 2.8}, "agreement": "r²SCAN, PBEsol, RPBE and optB86b-vdW put the migration barrier from 2.37 to 2.58 eV, a spread of 8% of r²SCAN's value."}, "rates": {"about": "Each is log₁₀ of a rate in s⁻¹, as ν exp(−E/kT) with that functional's energy. ν is 4.3 THz, the frequency in a sine-shaped well of the limiting hop's r²SCAN height, length and mass. That leaves out the entropy and the number of equivalent hops, which can add two or more decades, and an error of 0.1 eV is 0.75 decades at 400 °C.", "one pair's passages over the highest saddle": {"100 °C": {"r²SCAN": -22.2, "PBEsol": -22.1, "RPBE": -19.4, "optB86b-vdW": -21.3}, "400 °C": {"r²SCAN": -6.7, "PBEsol": -6.6, "RPBE": -5.1, "optB86b-vdW": -6.2}, "800 °C": {"r²SCAN": 0.5, "PBEsol": 0.6, "RPBE": 1.5, "optB86b-vdW": 0.8}}}, "the lowest form, in r²SCAN": {"form": "The guest is on a site of Ti, 0.19 Å from its centre. Empty site: Ti (3.2 Å from the guest).", "guest's nearest atoms' distances, Å": {"Si": [2.54, 2.56, 2.87, 2.92, 2.98], "Ti": [3.03, 3.05, 3.08, 3.1, 3.12, 3.13, 3.15, 3.19, 3.2]}, "guest's moment, μB": 0.0, "relaxation volume, Å³": -6.6, "atoms around the guest (x y z from it, Å)": "Si -2.29 -1.10 -0.03; Si 2.12 1.44 -0.01; Si 0.66 -1.12 2.56; Si 1.46 -2.53 0.05; Si 0.65 -1.10 -2.69; Ti 0.09 3.03 -0.02; Ti -2.68 1.45 -0.03; Ti -1.74 -0.16 2.54; Ti 1.00 1.44 2.55; Ti 1.01 1.44 -2.57; Ti -1.75 -0.15 -2.60; Ti 2.84 -0.73 -1.16; Ti -0.77 -2.81 -1.30; Ti -0.81 -2.83 1.27"}, "the highest saddle, in r²SCAN": {"on a hop in which": "an atom of Ti moves 3.21 Å", "that atom's nearest atoms' distances, Å": {"Si": [2.52, 2.52, 3.23, 3.23], "Ti": [2.72, 2.72, 3.25, 3.26], "Zn": [3.11]}, "guest's nearest atoms' distances, Å": {"Ti": [2.56, 2.56, 3.07, 3.07, 3.11, 3.13, 3.14], "Si": [2.61, 2.61, 2.62, 2.63, 2.81, 2.81]}, "guest's moment, μB": 0.01, "relaxation volume, Å³": 0.2, "atoms around the guest (x y z from it, Å)": "Ti -0.08 0.11 2.56; Ti -0.13 0.01 -2.56; Si 2.21 -0.34 -1.34; Si 1.39 -1.75 1.34; Si 0.77 2.18 1.23; Si -1.51 -1.77 -1.23; Si -0.79 2.23 -1.50; Si -2.33 -0.44 1.50; Ti 2.74 0.55 1.27; Ti 0.88 -2.65 -1.27; Ti -2.69 1.55 0.00; Ti 1.82 2.19 -1.30; Ti -0.99 -2.68 1.30"}, "path": {"about": "Energies here are r²SCAN's with the quicker settings, over form A, which is the lowest with the final ones. These hops can be repeated without end, and each round advances the guest by 2.56 Å along [0 0 1] on average.", "forms": {"A": {"energy, eV": 0.0, "form": "The guest is on a site of Ti, 0.19 Å from its centre. Empty site: Ti (3.2 Å from the guest)."}, "B": {"energy, eV": 0.7, "form": "The guest is on a site of Ti, 0.01 Å from its centre. Empty site: Ti (3.1 Å from the guest)."}}, "hops": [{"from": "A", "to": "B", "in which": "the guest moves 3.16 Å", "top, eV": null, "note": "Its top wasn't converged in DFT, but was judged to lie below the highest."}, {"from": "B", "to": "B", "in which": "an atom of Ti moves 3.21 Å", "top, eV": 2.62}, {"from": "B", "to": "A", "in which": "the guest moves 3.16 Å", "top, eV": null, "note": "Its top wasn't converged in DFT, but was judged to lie below the highest."}, {"from": "A", "to": "A", "in which": "an atom of Ti moves 2.28 Å", "top, eV": 1.44}]}, "run_times": ["r²SCAN relaxation of the perfect supercell, in our DFT code (144 atoms): 132 s on 16 vCPUs (AMD EPYC).", "r²SCAN single points at the full cutoff, on the fine mesh with a search for lower electronic states, and on the coarse mesh, in our DFT code, 10 runs (143 to 144 atoms): 1,264 to 5,340 s each on 32 vCPUs (AMD EPYC, AMD EPYC 9755, Intel Xeon).", "single points in PBEsol, RPBE, optB86b-vdW, in our DFT code, 4 runs (143 to 144 atoms): 230 to 8,578 s each on 8 vCPUs (AMD EPYC, Intel Xeon).", "relaxations of a reference crystal or molecule in each functional, in our DFT code, 8 runs (2 to 16 atoms): 5 to 34 s each on 8 vCPUs (AMD EPYC).", "a search for forms and paths with the learned potential PET-OMat-S 1.0, which only proposes structures (143 atoms): 625 s on 8 vCPUs (Intel Xeon).", "a stretch of the search for the lowest path, which is many r²SCAN relaxations and elastic bands, in our DFT code, 4 runs (143 atoms): 1,656 to 3,278 s each on 16 vCPUs (Intel Xeon).", "a search for single sites' forms with the learned potential PET-OMat-S 1.0, which only proposes structures, 2 runs (143 to 144 atoms): 97 to 348 s each on 4 vCPUs (AMD EPYC).", "r²SCAN relaxations of one site, in our DFT code, 2 runs (143 to 144 atoms): 282 to 1,267 s each on 8 vCPUs (AMD EPYC)."]}